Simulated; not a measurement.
{"formula": "La3TaO7", "space_group": "P-1", "property": "phonon spectrum", "method": {"name": "harmonic phonons by finite displacements in r²SCAN", "program": "The DFT code for the forces and phonopy 4.13 for the interpolation, with our own scripts for the force constants and sums", "known_error": "In our tests of r²SCAN on insulators without moments, the highest optical frequency at Γ, without any longitudinal shift, was typically 1.3% from the measured one (91 crystals) and the entropy at 298 K 1.2% (62), with nine in ten within about 6 and 4%, but one soft polar mode was 30% too low."}, "notes": ["The force constants are from frozen waves at 8 distinct wavevectors, on a superlattice that is at least 13 Å across.", "The LO–TO splitting is from Born charges and ε∞ found by perturbation theory with r²SCAN.", "The sums over the modes are given whether or not the crystal survives to each temperature, and leave out anharmonicity and thermal expansion.", "An instability between the calculated wavevectors could be missed, as could a weak one to a uniform strain.", "The Debye temperature is that of a Debye spectrum with the same mean frequency, and can lie far from the usual one, which rests on the sound waves.", "The dispersion's lines are in the reciprocal axes of the conventional cell, and run from Γ up to the wave that doubles the primitive cell. A point with * is interpolated, which is least sure for the lowest branches, and can make a real mode imaginary. At ζ = 0 the longitudinal modes have their shift for that direction.", "Wavevectors q are in the reciprocal axes of the conventional cell.", "The values leave out spin–orbit coupling.", "The remaining notes are on the crystal's structure and ground state.", "In a wide-gap oxide of Ti, V, Nb, Ta, Mo or W, the gap in r²SCAN is typically 0 to 15% below the measured edge of absorption, by our tests."], "values": {"has_imaginary_modes": false, "highest_frequency_cm-1": 832, "optical_frequencies_at_gamma_cm-1": [56, 70, 77, 95, 101, 109, 111, 111, 117, 124, 124, 128, 140, 149, 158, 160, 174, 177, 183, 186, 190, 199, 201, 209, 220, 225, 239, 256, 261, 269, 278, 285, 288, 293, 295, 308, 316, 321, 322, 326, 351, 356, 375, 380, 387, 388, 399, 404, 420, 435, 454, 470, 472, 496, 509, 510, 519, 557, 559, 588, 599, 714, 832], "frequencies_at_zone_boundary_cm-1": {"q = (0, 1/2, 0)": [44, 48, 68, 72, 79, 82, 86, 93, 101, 114, 116, 121, 123, 127, 129, 140, 147, 153, 159, 166, 173, 185, 185, 194, 202, 204, 213, 215, 240, 244, 257, 266, 274, 275, 279, 287, 299, 304, 311, 321, 323, 332, 343, 354, 366, 379, 383, 400, 400, 408, 425, 425, 441, 462, 471, 494, 505, 512, 514, 553, 560, 588, 610, 616, 714, 832], "q = (1/2, 0, 0)": [49, 64, 69, 74, 76, 94, 96, 101, 107, 111, 112, 114, 115, 125, 127, 127, 135, 140, 144, 170, 185, 186, 193, 196, 197, 209, 209, 220, 227, 243, 253, 268, 271, 273, 288, 293, 294, 305, 313, 313, 328, 343, 349, 350, 363, 371, 380, 383, 389, 406, 413, 433, 457, 470, 486, 492, 498, 527, 535, 539, 564, 569, 579, 655, 715, 830], "q = (1/2, 1/2, 0)": [49, 72, 82, 83, 84, 86, 92, 102, 106, 109, 110, 113, 116, 117, 119, 130, 133, 137, 147, 168, 184, 188, 196, 199, 201, 210, 213, 214, 222, 241, 253, 265, 270, 276, 281, 288, 289, 306, 307, 312, 325, 338, 345, 349, 367, 370, 381, 383, 401, 408, 413, 436, 459, 472, 487, 491, 497, 528, 532, 564, 567, 568, 572, 648, 715, 830], "q = (0, 1/2, 1/2)": [59, 68, 80, 86, 86, 88, 97, 99, 107, 110, 116, 119, 126, 127, 144, 148, 155, 155, 163, 163, 169, 172, 176, 182, 193, 209, 211, 215, 243, 253, 255, 255, 274, 279, 284, 293, 303, 304, 312, 322, 326, 339, 344, 358, 366, 369, 379, 389, 410, 410, 421, 422, 450, 461, 472, 474, 511, 514, 539, 549, 564, 583, 614, 618, 784, 784], "q = (0, 0, 1/2)": [59, 60, 70, 70, 78, 86, 98, 102, 114, 117, 121, 125, 126, 129, 141, 144, 152, 154, 165, 167, 174, 176, 185, 189, 197, 199, 202, 209, 242, 244, 264, 269, 273, 274, 289, 300, 307, 310, 316, 319, 321, 321, 337, 337, 380, 386, 392, 394, 401, 403, 414, 422, 459, 462, 473, 476, 506, 508, 524, 531, 567, 580, 621, 622, 789, 790], "q = (1/2, 0, 1/2)": [68, 76, 76, 78, 86, 89, 99, 100, 102, 110, 115, 119, 121, 123, 141, 148, 160, 165, 166, 168, 172, 174, 179, 185, 196, 200, 209, 218, 244, 245, 263, 267, 271, 274, 279, 290, 290, 300, 305, 309, 327, 328, 349, 363, 363, 366, 378, 382, 392, 402, 417, 420, 467, 468, 480, 491, 525, 527, 542, 546, 574, 576, 603, 603, 786, 786], "q = (1/2, 1/2, 1/2)": [70, 71, 83, 88, 92, 95, 101, 102, 105, 105, 109, 115, 116, 120, 127, 132, 148, 162, 166, 168, 174, 177, 180, 188, 193, 204, 205, 212, 245, 252, 253, 257, 271, 274, 290, 290, 304, 306, 314, 315, 320, 327, 337, 342, 356, 362, 388, 393, 402, 403, 420, 425, 464, 470, 484, 490, 529, 530, 540, 545, 570, 573, 605, 610, 784, 784]}, "dispersion_cm-1": {"(ζ, 0, 0)": {"ζ = 0": [0, 0, 0, 56, 70, 77, 95, 101, 109, 111, 112, 117, 124, 125, 128, 140, 149, 158, 171, 174, 183, 184, 186, 193, 199, 201, 209, 220, 227, 239, 259, 261, 272, 282, 288, 289, 295, 304, 309, 319, 322, 326, 348, 356, 375, 380, 386, 387, 399, 404, 420, 435, 440, 468, 472, 496, 499, 510, 518, 535, 559, 588, 599, 646, 714, 832], "ζ = 1/4*": [35, 39, 60, 69, 76, 85, 99, 100, 103, 104, 107, 112, 121, 124, 129, 131, 135, 152, 169, 178, 181, 186, 188, 193, 199, 203, 209, 216, 227, 240, 259, 266, 275, 279, 283, 287, 294, 306, 312, 315, 328, 335, 351, 354, 362, 379, 381, 384, 394, 406, 421, 430, 450, 471, 477, 493, 502, 515, 525, 538, 560, 581, 590, 651, 715, 831], "ζ = 1/2": [49, 64, 69, 74, 76, 94, 96, 101, 107, 111, 112, 114, 115, 125, 127, 127, 135, 140, 144, 170, 185, 186, 193, 196, 197, 209, 209, 220, 227, 243, 253, 268, 271, 273, 288, 293, 294, 305, 313, 313, 328, 343, 349, 350, 363, 371, 380, 383, 389, 406, 413, 433, 457, 470, 486, 492, 498, 527, 535, 539, 564, 569, 579, 655, 715, 830]}, "(0, ζ, 0)": {"ζ = 0": [0, 0, 0, 56, 74, 77, 95, 101, 109, 111, 113, 117, 124, 128, 133, 140, 149, 159, 161, 174, 183, 186, 190, 199, 199, 202, 209, 220, 225, 239, 258, 265, 273, 280, 288, 293, 295, 306, 314, 320, 322, 326, 351, 356, 367, 380, 380, 387, 399, 404, 420, 435, 452, 470, 472, 496, 501, 510, 511, 554, 559, 588, 599, 626, 714, 832], "ζ = 1/4*": [34, 36, 59, 64, 71, 77, 91, 98, 103, 107, 114, 117, 126, 128, 132, 139, 143, 158, 161, 177, 178, 184, 188, 194, 199, 204, 207, 215, 237, 242, 260, 265, 274, 278, 285, 293, 297, 302, 307, 317, 321, 342, 343, 360, 363, 382, 383, 390, 395, 403, 422, 432, 449, 463, 472, 493, 505, 507, 517, 553, 560, 588, 603, 622, 714, 832], "ζ = 1/2": [44, 48, 68, 72, 79, 82, 86, 93, 101, 114, 116, 121, 123, 127, 129, 140, 147, 153, 159, 166, 173, 185, 185, 194, 202, 204, 213, 215, 240, 244, 257, 266, 274, 275, 279, 287, 299, 304, 311, 321, 323, 332, 343, 354, 366, 379, 383, 400, 400, 408, 425, 425, 441, 462, 471, 494, 505, 512, 514, 553, 560, 588, 610, 616, 714, 832]}, "(0, 0, ζ)": {"ζ = 0": [0, 0, 0, 64, 72, 77, 95, 101, 109, 111, 113, 117, 124, 125, 128, 141, 149, 160, 164, 174, 177, 183, 186, 191, 199, 209, 220, 224, 239, 246, 258, 262, 273, 282, 288, 293, 295, 308, 316, 319, 322, 326, 351, 356, 375, 380, 386, 387, 399, 404, 410, 435, 454, 461, 472, 496, 496, 510, 518, 522, 557, 588, 599, 667, 714, 832], "ζ = 1/4*": [33, 37, 66, 72, 75, 89, 96, 101, 104, 108, 113, 120, 125, 126, 128, 148, 153, 159, 165, 172, 175, 177, 185, 189, 197, 207, 213, 217, 236, 249, 258, 267, 271, 278, 290, 296, 301, 309, 313, 319, 324, 326, 338, 350, 380, 382, 389, 390, 399, 404, 411, 430, 456, 462, 472, 484, 500, 512, 520, 528, 559, 592, 599, 648, 743, 822], "ζ = 1/2": [59, 60, 70, 70, 78, 86, 98, 102, 114, 117, 121, 125, 126, 129, 141, 144, 152, 154, 165, 167, 174, 176, 185, 189, 197, 199, 202, 209, 242, 244, 264, 269, 273, 274, 289, 300, 307, 310, 316, 319, 321, 321, 337, 337, 380, 386, 392, 394, 401, 403, 414, 422, 459, 462, 473, 476, 506, 508, 524, 531, 567, 580, 621, 622, 789, 790]}}, "density_of_states": {"bin_width_cm-1": 50, "percent_of_modes": [1, 11, 15, 12, 8, 11, 10, 8, 5, 6, 5, 5, 2, 0, 1, 1, 1]}, "mean_frequency_cm-1": 297, "mean_frequency_by_element_cm-1": {"La": 139, "Ta": 169, "O": 382}, "debye_temperature_of_the_mean_frequency_K": 569, "widest_gap_cm-1": 43, "branch_groups": [{"branches": 64, "range_cm-1": [0, 669], "kinetic_energy_percent": {"O": 63, "La": 28}}, {"branches": 2, "range_cm-1": [712, 832], "kinetic_energy_percent": {"O": 99}}], "zero_point_energy_meV_per_atom": 55.2, "vibrational_free_energy_meV_per_atom": {"50 K": 55, "100 K": 53, "200 K": 41, "298 K": 21, "600 K": -79, "1000 K": -269}, "vibrational_entropy_J_per_K_mol_atoms": {"50 K": 1.9, "100 K": 6.5, "200 K": 15.9, "298 K": 23.5, "600 K": 39.1, "1000 K": 51.4}, "isochoric_heat_capacity_J_per_K_mol_atoms": {"50 K": 4.1, "100 K": 9.9, "200 K": 17.2, "298 K": 20.5, "600 K": 23.6, "1000 K": 24.4}, "isochoric_specific_heat_at_298_K_J_per_g_K": 0.318, "mean_on_site_force_constant_N_per_m": {"La": 199, "Ta": 425, "O": 161}, "rms_displacement_along_one_axis_at_298_K_Å": {"La": 0.07, "Ta": 0.062, "O": 0.088}, "rms_displacement_along_one_axis_at_0_K_Å": {"La": 0.033, "Ta": 0.028, "O": 0.059}, "rms_displacement_by_axis_at_298_K_Å": {"La": {"a": 0.069, "b": 0.073, "c": 0.067}, "Ta": {"a": 0.057, "b": 0.063, "c": 0.066}, "O": {"a": 0.083, "b": 0.092, "c": 0.086}}}, "structure": {"cell": {"a": 6.676, "b": 6.736, "c": 7.867, "alpha": 73.07, "beta": 89.94, "gamma": 83.23}, "sites": [["La", "2i", 0.2541, 0.4673, 0.3861], ["La", "2i", 0.2564, 0.4738, 0.8802], ["La", "2i", 0.4563, 0.9923, 0.2507], ["Ta", "1a", 0, 0, 0], ["Ta", "1b", 0, 0, 0.5], ["O", "2i", 0.0602, 0.9839, 0.2545], ["O", "2i", 0.0785, 0.6875, 0.0667], ["O", "2i", 0.079, 0.6864, 0.5893], ["O", "2i", 0.2804, 0.0662, 0.9556], ["O", "2i", 0.2797, 0.068, 0.5109], ["O", "2i", 0.4377, 0.3534, 0.1622], ["O", "2i", 0.4496, 0.3666, 0.6586]], "relaxed_in": "r²SCAN", "starting_structure": "a guess, made by putting other elements into another crystal's structure, and relaxing or resizing it with learned potentials"}, "ground_state": {"method": "r²SCAN", "program": "dft", "energy_above_hull_meV_per_atom": 9, "magnetic_order": "none"}, "notes_on_the_results": {"notes": ["The optical frequencies at Γ are without the shift of the longitudinal modes, which takes none above the highest.", "The zone's boundary is listed only where a wave doubles the cell. The softest mode there has 86% of its kinetic energy on Ta and 11% on La, and moves the atoms mostly along c. Ta moves furthest.", "The remaining notes are on the crystal's structure and ground state.", "The crystal lies 9 meV per atom above another structure of this formula, one from the Materials Project in space group Cmcm."]}, "run_times": {"this_property": ["r²SCAN single point, 313 runs: from 8 s (22 atoms, 48 k-points) to 34 s (44 atoms, 24 k-points) on 16 vCPUs (AMD EPYC), summing to 1.9 h.", "r²SCAN DFPT permittivity and Born charges with their ground state (22 atoms, 36 k-points, further k-points of its own for the field's response): 27 s on 16 vCPUs (AMD EPYC).", "phonopy, phonon spectrum and thermal properties from given force constants (22 atoms): 9 s on 4 vCPUs (AMD EPYC).", "phonopy, phonon density of states from given force constants (22 atoms): 5 s on 4 vCPUs (AMD EPYC).", "phonopy, phonon dispersion from given force constants (22 atoms): 2 s on 4 vCPUs (AMD EPYC).", "Together these used 31 vCPU-hours."]}}